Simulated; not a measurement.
{"formula": "Cu2Cr3TaS8", "space_group": "R-3m", "property": "refractive index and optical absorption", "method": {"name": "r²SCAN by independent particles, moved to HSE06's gap, without excitons, local fields, phonons or spin–orbit coupling", "program": "dft"}, "notes": ["Optical spectrum by independent particles, in the DFT code with r²SCAN, without excitons, local fields, phonons or spin–orbit coupling. Every transition is moved up by 0.45 eV, which makes the least direct gap 0.51 eV, as in HSE06. That is also its band gap.", "HSE06 can open a false gap in a magnetic chalcogenide, pnictide or intermetallic compound of V, Cr, Fe, Co or Ni that is really a metal, or make a real gap far too wide: in one of our tests three times the measured one.", "The remaining notes are on the crystal's structure and ground state.", "r²SCAN can choose the wrong magnetic order, or give one to a crystal that really has none."], "caution": "Some of these results are doubtful; see the notes after them.", "structure": {"cell": {"a": 7.084, "c": 16.985}, "sites": [["Cu", "6c", 0, 0, 0.3729], ["Cr", "9d", 0.5, 0, 0.5], ["Ta", "3a", 0, 0, 0], ["S", "6c", 0, 0, 0.2408], ["S", "18h", 0.1599, 0.8401, 0.0862]], "relaxed_in": "r²SCAN", "starting_structure": "a calculated one from the Materials Project"}, "values": {"refractive_index_at_589_nm": null, "onset_of_direct_absorption_at_1_per_μm_eV": null}, "ground_state": {"method": "r²SCAN", "program": "dft", "energy_above_hull_meV_per_atom": 0, "magnetic_order": "antiferromagnetic"}, "notes_on_the_results": {"notes": ["The unshifted direct gap is under 0.15 eV. The dipoles grow as one over that gap, and a shift doesn't shrink them, so the absorption near the edge can be far too high. So none of the figures in these notes is given as a value.", "The transition across r²SCAN's least direct gap is weak: its Kane energy 2|p|²/m is 0.04 eV, as a mean over polarisations (0.00 across c and 0.11 along c). The first one at that point whose mean Kane energy is 1 eV or more lies 0.22 eV higher.", "Averaged over polarisations, absorption reaches 1 per μm (10⁴ cm⁻¹) at 0.72 eV, which is 0.21 eV above the band gap of 0.51 eV, and 10 per μm at 1.16 eV. At 589 nm (2.10 eV) it is 21 per μm.", "Some polarisation reaches 1 per μm at 0.54 eV, and at 0.79 eV all of them do, a spread of 0.25 eV. By axis, it is first reached at 0.72 eV across c and 0.54 eV along c. In between, the strongest absorption falls back to 0.95 per μm, at 0.71 eV.", "Up to 8 eV, the mean ε₂ has a peak of 12 at 3.0 eV.", "With the ions held, the mean permittivity is 13.68 in the static limit, for a long-wave index of 3.70 and a birefringence of 0.029. At 589 nm the mean refractive index is 3.68 (3.73 across c and 3.58 along c), with a birefringence of 0.151. That photon's energy lies above the direct gap, so the index there is the real part of a complex one, and can change fast with the wavelength. The mean index rises by 0.0941 from 656 to 486 nm, for an Abbe number of 28.5, which doesn't count, since the crystal absorbs at or near those wavelengths.", "Sunlight (AM1.5G) offers 66.5 mA/cm² above the band gap of 0.51 eV, of which a film 500 nm thick on a mirror, with no reflection at its front, absorbs 61.5. With only the radiative loss of a perfect absorber with that gap, the film's efficiency would be 14.1%.", "The shift exceeds the gap that it corrects, so the strength of the absorption near the edge is uncertain. In a magnet one shift for all transitions is crude, and those within an ion's own shell, which colour many such crystals, are missing.", "The remaining notes are on the crystal's structure and ground state.", "Calculated moments can open a gap as narrow as this crystal's in one that is really a metal, as r²SCAN's do in TaSe₂, though a real gap may also be wider."], "on_the_method": {"known_error": "Our tests don't cover a spectrum that fails its checks."}}, "run_times": {"this_property": ["HSE06 single point with band energies, 2 runs (28 atoms, 25 k-points, spin-polarised): 73 s (bands at 2 k-points) and 74 s (bands at 3 k-points) on 32 vCPUs (AMD EPYC).", "PBEsol+U single point, 6 runs (28 atoms, 2×2×2 k-mesh, spin-polarised): 17 to 31 s each on 4 vCPUs (AMD EPYC), summing to 2.4 min.", "PBEsol+U search for the lowest filling of the orbitals (28 atoms, 2×2×2 k-mesh, spin-polarised, light settings): 19 s on 4 vCPUs (AMD EPYC).", "HSE06 single point with band energies (28 atoms, 25 k-points, bands at 2 k-points, spin-polarised): 4.5 min on 32 vCPUs (AMD EPYC).", "r²SCAN single point with independent-particle optics, 2 runs (28 atoms, 242 k-points, spin-polarised): 55 s (1 k-point for the optics, 74 empty bands) and 3.1 h (138 empty bands) on 16 vCPUs (AMD EPYC).", "Together these used 54 vCPU-hours."]}}